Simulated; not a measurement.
{"formula": "Sr2MgBiSb", "space_group": "Cmc2_1", "property": "electric field gradients and quadrupole couplings", "method": {"name": "r²SCAN+rVV10", "program": "dft", "known_error": "In our tests on 74 crystals, 83 quadrupole couplings of various elements lay typically 10% from the measured ones, and within 25% four times in five, though small ones can be far off."}, "notes": ["The gradients are for atoms at rest. Vzz is the tensor's principal value of largest size. A coupling is the size of eQVzz/h, for the isotope's tabulated quadrupole moment Q (Stone, IAEA, INDC(NDS)-0833, 2021, and for Bi arXiv:2503.19488). A site's number counts its element's sites in the structure's order. The gradients are calculated with harder PAW data than usual, which can change the gradients at elements other than Bi by about a tenth.", "Spin–orbit coupling is left out, which can move the gradients at and beside Bi and Sb. In our tests it moved some heavy elements' by next to nothing, and Bi's in Bi₂Se₃ by over half.", "The remaining notes are on the crystal's structure and ground state.", "Without spin–orbit coupling, the gap in r²SCAN+rVV10 of a compound of Pb, Bi or Po can be far wider than the real one, as it is in PbTe and Bi₂Te₃.", "With spin–orbit coupling a gap in r²SCAN+rVV10 is usually too narrow, so it needn't be nearer the real one than the gap without."], "structure": {"cell": {"a": 4.822, "b": 18.128, "c": 7.845}, "sites": [["Sr", "4a", 0, 0.0262, 0], ["Sr", "4a", 0, 0.1993, 0.3149], ["Mg", "4a", 0, 0.4051, 0.1557], ["Bi", "4a", 0, 0.173, 0.7501], ["Sb", "4a", 0, 0.4371, 0.7875]], "relaxed_in": "r²SCAN+rVV10", "starting_structure": "a calculated one from the Open Quantum Materials Database"}, "values": {"sites": {"Sr1": {"Vzz_1e21_V_per_m2": 3.08, "asymmetry": 0.07, "isotope": "87Sr", "quadrupole_coupling_size_MHz": 22.7, "highest_NQR_line_MHz": 3.79}, "Sr2": {"Vzz_1e21_V_per_m2": 3.67, "asymmetry": 0.24, "isotope": "87Sr", "quadrupole_coupling_size_MHz": 27.1, "highest_NQR_line_MHz": 4.49}, "Mg": {"Vzz_1e21_V_per_m2": 0.77, "asymmetry": 0.77, "isotope": "25Mg", "quadrupole_coupling_size_MHz": 3.73, "highest_NQR_line_MHz": 1.02}, "Bi": {"Vzz_1e21_V_per_m2": -20.1, "asymmetry": 0.34, "Vzz_axis": "at 81° to its shortest bond (to Mg)", "isotope": "209Bi", "quadrupole_coupling_size_MHz": 205, "highest_NQR_line_MHz": 33.9}, "Sb": {"Vzz_1e21_V_per_m2": 10.3, "asymmetry": 0.51, "isotope": "121Sb", "quadrupole_coupling_size_MHz": 135, "highest_NQR_line_MHz": 38.8}}}, "ground_state": {"method": "r²SCAN+rVV10", "program": "dft", "energy_above_hull_meV_per_atom": 0, "magnetic_order": "none"}, "notes_on_the_results": {"notes": ["By Löwdin's projections, Bi's p orbital along the axis of Vzz holds 1.46 electrons, and the two across it 1.42 each on average. These counts move charge from anions to cations, so they compare only between sites with like neighbours, and to about 0.03 electron. In our tests an imbalance of under 0.2 electron followed the gradient poorly."]}, "run_times": {"this_property": ["r²SCAN+rVV10 single point with electric field gradients (10 atoms, 144 k-points, 800 eV cutoff): 1.9 min on 4 vCPUs (AMD EPYC).", "r²SCAN+rVV10 single point (10 atoms, 144 k-points): 59 s on 4 vCPUs (AMD EPYC).", "Together these used 12 vCPU-minutes."]}}